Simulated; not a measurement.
{"formula": "KNa3Br4", "space_group": "Cmmm", "property": "relaxed structure and formation energy", "method": {"name": "r²SCAN+rVV10", "program": "dft"}, "notes": ["A learned potential took the relaxation's first steps, and DFT finished it. No distortion of lower symmetry was looked for, except any that an order of spins or orbitals brings, so the crystal may be unstable against one.", "The hull is built from a list of measured and predicted phases of these elements, in the same method. Most of those were relaxed by a learned potential and then loosely by DFT, which in a few left the potential's cell as it was.", "A label such as Na1 counts that element's sites, in the structure's order.", "The formation energy is relative to bcc K, bcc Na and solid Br₂.", "Our list of phases has no other structure of this formula, so none was compared.", "The gap of a halide in r²SCAN+rVV10 is typically 25 to 35% too narrow, by our tests."], "structure": {"cell": {"a": 8.62, "b": 12.148, "c": 4.278}, "sites": [["K", "2a", 0, 0, 0], ["Na", "2b", 0.5, 0, 0], ["Na", "4f", 0.25, 0.25, 0.5], ["Br", "4h", 0.2684, 0, 0.5], ["Br", "4i", 0, 0.259, 0]], "relaxed_in": "r²SCAN+rVV10", "before_relaxation": {"source": "a calculated one from the Alexandria database", "space_group": "Cmmm", "cell": {"a": 8.819, "b": 12.429, "c": 4.373}, "sites": [["K", "2a", 0, 0, 0], ["Na", "2b", 0.5, 0, 0], ["Na", "4f", 0.25, 0.25, 0.5], ["Br", "4h", 0.2676, 0, 0.5], ["Br", "4i", 0, 0.2586, 0]]}}, "values": {"formation_energy_eV_per_atom": -1.826, "energy_above_hull_meV_per_atom": 19, "cohesive_energy_eV_per_atom": 3.11, "band_gap_eV": 4.86, "gap_is_direct": true, "least_direct_gap_eV": 4.86, "density_g_per_cm3": 3.17, "volume_Å3_per_atom": 28.0, "magnetic_order": "none", "dimensions_of_bonding": 3, "is_polar": false, "nearest_neighbours_Å": {"Na–Br": 2.93, "K–Br": 3.15}, "neighbours": {"K": "6 Br at 3.15 Å [KBr₆ octahedron, angles 86 to 94°]", "Na1": "6 Br at 2.93 Å [NaBr₆ octahedron, angles 86 to 94°]", "Na2": "6 Br at 3.04 Å [NaBr₆ octahedron, angles 86 to 94°]", "Br1": "4 Na (2 at 2.93 and 2 at 3.04 Å) and 2 K at 3.15 Å", "Br2": "5 Na (1 at 2.93 and 4 at 3.04 Å) and 1 K at 3.15 Å"}, "lowest_mixture_of_other_formulas": [{"formula": "NaBr", "space_group": "Fm-3m", "share_of_atoms": 0.75, "formation_energy_eV_per_atom": -1.8, "structure_is_from": "the Materials Project"}, {"formula": "KBr", "space_group": "Fm-3m", "share_of_atoms": 0.25, "formation_energy_eV_per_atom": -1.979, "structure_is_from": "the Materials Project"}], "energy_above_that_mixture_meV_per_atom": 19}, "notes_on_the_results": {"notes": ["Through its 6 Br, Na1 shares edges with 10 Na. Through its 6 Br, Na2 shares edges with 8 Na, and corners with 6 Na (Na–Br–Na 174 to 176°). That count leaves out K.", "The relaxed crystal is itself among the listed phases, one from Alexandria.", "No moments survive from a start with parallel spins.", "The band gap is direct, at Γ."], "on_the_method": {"known_error": "On compounds with a large volume per atom in our tests, it missed measured formation enthalpies by 0.06 eV per atom and volumes by 1.7% on average. Its competing phases and elements may have used any of our builds. Put on one zero, their energies agreed within 0.13 meV per atom in nine of ten, but about one magnetic run in fifty ended in another state."}}, "run_times": {"relaxation_and_ground_state": ["The learned potential PET-MAD, first guess at the structure, which DFT may not use (8 atoms): 11 s on 4 vCPUs (Intel Xeon).", "r²SCAN+rVV10 single point, 2 runs (8 atoms): 10 s (54 k-points, spin-polarised) and 20 s (180 k-points) on 4 vCPUs (Intel Xeon).", "r²SCAN+rVV10 relaxation (8 atoms, 54 k-points, 4 steps): 11 s on 4 vCPUs (Intel Xeon).", "r²SCAN+rVV10 single point with band energies, 2 runs (8 atoms, 54 k-points): 5 s (bands at 4 k-points) and 9 s (bands at 72 k-points) on 4 vCPUs (Intel Xeon).", "Together these used 4.4 vCPU-minutes."]}}